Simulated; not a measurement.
{"formula": "Cs2PtF5", "space_group": "P4/mmm", "property": "relaxed structure and formation energy", "method": {"name": "r²SCAN", "program": "dft", "known_error": "On oxides and halides in our tests, it missed measured formation enthalpies by 0.07 eV per atom and volumes by 1% on average. Its competing phases and elements may have used any of our builds. Put on one zero, their energies agreed within 0.13 meV per atom in nine of ten, but about one magnetic run in fifty ended in another state."}, "notes": ["A learned potential took the relaxation's first steps, and DFT finished it. No distortion of lower symmetry was looked for, except any that an order of spins or orbitals brings, so the crystal may be unstable against one.", "The hull is built from a list of measured and predicted phases of these elements, in the same method. Most of those were relaxed by a learned potential and then loosely by DFT, which in a few left the potential's cell as it was.", "In our tests the cohesive energies of 22 transition metals missed by 0.4 eV per atom on average, and a compound carries its elements' errors in proportion.", "A label such as F1 counts that element's sites, in the structure's order.", "The formation energy is relative to bcc Cs, fcc Pt and F₂ molecules.", "Our list of phases has no other structure of this formula, so none was compared.", "Its gap is called direct or indirect in the zone of the magnetic cell, which is twice as large as the crystal's primitive cell and folds its bands.", "The calculation leaves out spin–orbit coupling, which is strong on Pt, and can change or remove the moments, and with them the order and any gap.", "r²SCAN can choose the wrong magnetic order, or give one to a crystal that really has none."], "caution": "Some of these results are doubtful; see the notes after them.", "values": {"formation_energy_eV_per_atom": -2.319, "energy_above_hull_meV_per_atom": 68, "cohesive_energy_eV_per_atom": 3.75, "band_gap_eV": 1.11, "gap_is_direct": false, "least_direct_gap_eV": 1.14, "density_g_per_cm3": 5.17, "volume_Å3_per_atom": 22.32, "magnetic_order": "antiferromagnetic", "kind_of_order_is_decided_in_this_method": true, "net_moment_μB_per_formula_unit": 0.0, "dimensions_of_bonding": 3, "is_polar": false, "nearest_neighbours_Å": {"Pt–F": 1.98, "Cs–F": 3.17}, "neighbours": {"Cs": "10 F at 3.17 Å", "Pt": "6 F (4 at 1.98 and 2 at 2.22 Å)", "F1": "2 Pt at 2.22 Å (180° apart) and 4 Cs at 3.17 Å", "F2": "1 Pt at 1.98 Å and 4 Cs at 3.17 Å"}, "shortest_distances_of_other_pairs_Å": {"Cs–Pt": 3.87}, "lowest_mixture_of_other_formulas": [{"formula": "Cs3PtF7", "space_group": "P4/mbm", "share_of_atoms": 0.688, "formation_energy_eV_per_atom": -2.489, "structure_is_by_analogy": true}, {"formula": "Cs2PtF6", "space_group": "Fm-3m", "share_of_atoms": 0.281, "formation_energy_eV_per_atom": -2.404, "structure_is_from": "the Materials Project"}, {"formula": "Pt", "share_of_atoms": 0.031}], "energy_above_that_mixture_meV_per_atom": 68}, "structure": {"cell": {"a": 6.34, "c": 4.443}, "sites": [["Cs", "2e", 0, 0.5, 0.5], ["Pt", "1a", 0, 0, 0], ["F", "1b", 0, 0, 0.5], ["F", "4j", 0.221, 0.221, 0]], "relaxed_in": "r²SCAN", "before_relaxation": {"source": "a calculated one from the Alexandria database", "space_group": "P4/mmm", "cell": {"a": 6.461, "c": 4.484}, "sites": [["Cs", "2e", 0, 0.5, 0.5], ["Pt", "1a", 0, 0, 0], ["F", "1b", 0, 0, 0.5], ["F", "4j", 0.22, 0.22, 0]]}}, "notes_on_the_results": {"notes": ["Through its 6 F, Pt shares corners with 2 Pt (Pt–F–Pt 180°). That count leaves out Cs.", "Its bands and formation energy have no values with spin–orbit coupling, since the further runs for that didn't find the crystal's gap again, even without the coupling. In r²SCAN their gaps are 0.76 eV with it and 0.96 eV without it, on their own k-mesh.", "Without a U, the gap in r²SCAN of a compound with moments on an open d shell can be several times too narrow."]}, "run_times": {"relaxation_and_ground_state": ["The learned potential PET-MAD, first guess at the structure, which DFT may not use (8 atoms): 10 s on 4 vCPUs (AMD EPYC).", "r²SCAN single point, 11 runs: from 10 s (8 atoms, 48 k-points, spin-polarised) to 33 s (8 atoms, 504 k-points, spin-polarised) on 4 vCPUs (Intel Xeon), summing to 3.4 min.", "r²SCAN single point, 3 runs (16 atoms, spin-polarised): from 13 s (90 k-points, light settings) to 20 s (80 k-points, light settings) on 16 vCPUs (Intel Xeon), summing to 51 s.", "r²SCAN relaxation (8 atoms, 192 k-points, 5 steps): 16 s on 4 vCPUs (Intel Xeon).", "r²SCAN relaxation (16 atoms, 120 k-points, spin-polarised, 5 steps): 27 s on 16 vCPUs (Intel Xeon).", "r²SCAN single point (16 atoms, 120 k-points, spin-polarised): 69 s on 16 vCPUs (Intel Xeon).", "r²SCAN relaxation (16 atoms, 120 k-points, spin-polarised, 4 steps): 2.8 min on 16 vCPUs (Intel Xeon).", "r²SCAN single point with band energies, 2 runs (16 atoms, 120 k-points, spin-polarised): 18 s (bands at 26 k-points) and 21 s (bands at 53 k-points) on 16 vCPUs (Intel Xeon).", "r²SCAN single point with band energies (16 atoms, 3×3×3 k-mesh, bands at 12 k-points, spin-polarised): 29 s on 4 vCPUs (Intel Xeon).", "r²SCAN+SOC single point with band energies, 2 runs (16 atoms, 3×3×3 k-mesh): 24 s (with a search for the band edges over many further k-points) and 38 s (bands at 12 k-points) on 16 vCPUs (Intel Xeon).", "Together these used 2.1 vCPU-hours."]}}